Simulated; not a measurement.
{"material": "amorphous SiO₂/largely crystalline HfO₂ with an oxide layer of 50% Hg and 50% Sc", "family": "dipole layers between amorphous silica and largely crystalline hafnia", "design": {"dopant": "Sc", "codopant": "Hg", "share": 50}, "added_cations_1e14_per_cm2": {"Hg": 3.63, "Sc": 3.63}, "method": "Learned potentials made this structure. NEP89 quenched the two films, and PET-MAD relaxed them, and then, with every mass set to 25 u, melted the middle of the stack at 5000 K, held it at 3200 K for 4.5 ps, cooled it to 1400 K in 9 ps and then to 100 K, and relaxed it. r²SCAN at 500 eV (PAW, Γ point, dipole correction) then relaxed it for up to 12 steps, towards 0.12 eV/Å. Atoms tagged 0 stayed where the potentials put them, and those tagged 2 moved as one body. The undoped stacks' and crystalline oxides' values were calculated beforehand in the DFT code, with the same PAW files. A threshold shift is the vacuum step of a blank, which is the same stack with a layer of HfO₂, less this stack's.", "check_against_measurements": "This method missed its check: for six elements, differences between mean shifts were 0.32 V off, where 0.25 was allowed and predicting no change gives 0.44. That supports a large change's direction, and not its size. The other quantities are unchecked. No measured shift was compared for Hg. Measured with Sc alone, in other stacks: −0.05 V for a whole film of its oxide, with fixed charge taken out (Adachi et al., ECS Transactions 11(4), 157, 2007).", "limits": "There is no silicon channel, gate metal or fixed charge, and the layer was put at the interface by hand. The potentials have no explicit long-range electrostatics. PET-MAD's energies favour large dipoles more than r²SCAN's do, so it probably exaggerates differences between layers. The slab's free faces can set its gap. The melt's height is fixed by an assumed volume for each oxide, which the added thickness mostly repeats.", "note": "This is one small glass. Its step scatters from glass to glass by 0.6 to 1.2 V, depending on the layer, so only the mean of many is a prediction. A state's shares are as the DFT code divides it among the atoms, and another division would give other shares.", "zero_of_the_shifts": "The blank only adds HfO₂ to HfO₂, which should shift nothing, yet its vacuum step lies 0.26 ± 0.05 V from that of the stack with no layer, for an unknown cause. So the zero of these shifts is unsure by about that much, and those from the blank were mostly more negative than the measured ones.", "left_out_of_the_mean_because": "the gap was under 0.2 eV", "r2SCAN": {"vacuum_step_hafnia_less_silica_eV": -2.176, "slab_gap_eV": 0.089, "highest_filled_state_shares": {"O": 0.88, "Si": 0.02, "Hf": 0.01, "Sc": 0.02, "Hg": 0.08}, "lowest_empty_state_shares": {"O": 0.72, "Si": 0.0, "Hf": 0.04, "Sc": 0.0, "Hg": 0.23}, "threshold_shift_V": 0.886, "largest_force_left_eV_per_angstrom": 0.1, "dopants": {"Hg": {"effective_coordination_number": 2.24, "oxygen_bond_angstrom": 2.115, "share_of_its_oxygens_on_Si": 0.22, "share_of_its_oxygens_on_Hf": 0.78}, "Sc": {"effective_coordination_number": 5.36, "oxygen_bond_angstrom": 2.117, "share_of_its_oxygens_on_Si": 0.5, "share_of_its_oxygens_on_Hf": 0.5}}, "Si_O_Si_bridges": 42, "oxygens_on_one_Si": 12, "O_O_bonds": 0}, "structure_from_the_learned_potentials": {"cell_angstrom": [10.5, 10.5, 29.0], "elements": "O Si O Si O O O Si Si Si Si O O O O O O O Si O O O O O O O O Si Si O O O Si Si Si Si O O O O O Si O Si Si O O Si O O O Si Si Si O O Si O O O O O O O O O O Si Si O O Si O O O Hf Hf O O O O Hf Hf O O Hf O O O Hf Hf O Hf O O O O O O Hf Hf Hf O Hf Hf O O O O O O O O O Hf Hf Hf O O O O Hf Hf O O O Hf O O Hf O Hf Hf O Hf O O O O Hf O O O O Sc Hg O O O Hg O O Sc O O O Sc Hg Sc O Hg O", "tags": "000111001000100001110011001000101100001100001110000111111100111110111110122111221122221221111121112222111211111111122221222222111121212122122222111111111111111111", "positions_angstrom": [[5.39, 8.342, 5.833], [2.246, 3.444, 5.917], [2.34, 6.485, 7.901], [3.67, 7.735, 10.892], [9.175, 5.129, 10.751], [0.285, 7.876, 11.916], [1.194, 2.421, 5.199], [0.856, 8.887, 6.415], [7.883, 4.366, 10.076], [4.861, 2.137, 6.531], [2.404, 6.354, 6.272], [0.125, 1.775, 7.524], [9.604, 9.608, 10.323], [1.341, 10.381, 5.978], [5.27, 7.155, 8.148], [6.27, 3.005, 6.543], [5.158, 4.375, 8.392], [3.25, 3.667, 9.92], [1.612, 1.445, 11.446], [6.315, 6.444, 12.989], [3.773, 2.955, 5.624], [7.704, 4.504, 8.427], [0.254, 0.909, 14.722], [4.262, 4.615, 12.114], [3.962, 6.274, 5.903], [1.108, 8.76, 8.013], [2.435, 8.29, 9.992], [6.443, 4.4, 7.396], [5.823, 9.786, 6.446], [7.312, 9.922, 5.858], [7.246, 0.326, 10.13], [1.628, 7.661, 5.677], [2.476, 4.311, 15.213], [6.877, 1.691, 10.886], [0.986, 2.712, 8.504], [5.941, 8.342, 9.004], [6.418, 5.698, 6.404], [5.719, 9.681, 8.075], [1.126, 10.409, 11.713], [9.213, 2.941, 14.043], [4.353, 1.982, 8.082], [0.433, 1.247, 6.021], [5.031, 0.62, 5.973], [8.786, 10.09, 6.41], [0.209, 2.386, 13.978], [5.063, 8.442, 10.387], [3.77, 6.217, 10.275], [1.553, 7.498, 8.914], [9.752, 8.802, 6.147], [9.444, 0.815, 5.558], [1.853, 4.984, 5.582], [3.155, 4.91, 10.928], [0.201, 5.158, 10.187], [5.904, 5.059, 12.288], [0.612, 2.339, 12.388], [3.104, 1.674, 12.037], [10.352, 9.398, 11.739], [5.469, 2.394, 10.371], [0.121, 3.906, 9.151], [8.699, 10.322, 8.026], [7.519, 8.328, 9.336], [6.579, 5.017, 10.791], [2.003, 5.853, 15.103], [0.347, 6.582, 9.453], [1.421, 1.811, 9.827], [2.088, 3.343, 7.516], [1.523, 5.073, 11.246], [8.284, 9.78, 9.474], [4.575, 3.096, 9.212], [8.006, 2.797, 10.482], [8.93, 4.337, 19.457], [5.295, 6.881, 6.546], [9.152, 5.843, 17.307], [7.783, 0.641, 23.797], [7.455, 9.391, 21.984], [5.232, 5.735, 19.516], [7.379, 0.623, 17.357], [5.536, 4.044, 18.003], [10.224, 0.646, 23.746], [4.926, 9.398, 21.787], [3.38, 9.308, 19.026], [10.014, 2.486, 19.548], [1.092, 4.141, 22.272], [2.532, 4.14, 23.799], [4.973, 7.646, 23.746], [8.928, 5.892, 23.372], [7.954, 0.562, 15.447], [7.783, 4.141, 23.801], [2.205, 2.391, 21.984], [2.213, 3.913, 18.62], [9.542, 9.804, 14.837], [5.983, 0.697, 20.09], [7.998, 7.821, 17.658], [6.38, 9.252, 17.886], [2.533, 0.64, 23.798], [6.37, 4.09, 20.217], [3.879, 3.818, 14.522], [0.584, 0.814, 20.135], [7.455, 2.393, 21.985], [3.677, 5.891, 23.373], [3.678, 9.39, 23.372], [6.342, 4.143, 22.274], [9.014, 7.564, 19.345], [10.178, 5.907, 19.508], [2.262, 7.662, 18.566], [2.205, 9.391, 21.984], [7.053, 3.564, 15.999], [3.23, 2.075, 18.97], [6.761, 6.204, 18.094], [3.036, 3.908, 16.735], [6.603, 1.41, 12.436], [8.266, 2.172, 18.335], [8.853, 8.074, 15.834], [3.769, 4.278, 19.882], [5.096, 2.572, 19.532], [1.091, 0.642, 22.273], [8.929, 2.392, 23.374], [10.224, 4.147, 23.743], [10.178, 2.398, 21.788], [1.086, 7.482, 20.158], [7.783, 7.641, 23.798], [1.092, 7.642, 22.27], [8.928, 9.391, 23.373], [2.532, 7.64, 23.796], [10.176, 9.401, 21.787], [10.176, 5.9, 21.787], [5.24, 9.37, 19.581], [8.829, 9.831, 17.776], [3.879, 6.583, 18.38], [7.67, 4.384, 17.816], [2.205, 5.89, 21.984], [5.068, 3.113, 16.174], [6.342, 7.642, 22.272], [5.372, 1.757, 14.756], [6.342, 0.641, 22.272], [5.506, 1.568, 17.571], [7.455, 5.891, 21.986], [10.224, 7.646, 23.743], [1.002, 8.209, 17.2], [3.678, 2.39, 23.374], [4.927, 2.397, 21.79], [4.973, 4.146, 23.745], [4.973, 0.643, 23.744], [4.926, 5.9, 21.789], [4.646, 2.466, 12.989], [8.286, 6.313, 13.516], [0.846, 4.115, 20.197], [6.351, 3.799, 13.171], [0.78, 8.544, 14.579], [2.952, 0.736, 17.405], [5.958, 7.62, 20.183], [10.17, 6.153, 14.125], [1.417, 7.103, 13.285], [1.286, 3.321, 14.764], [1.217, 5.737, 18.162], [9.259, 9.752, 12.93], [0.142, 6.726, 16.035], [2.216, 9.803, 15.502], [7.401, 2.293, 14.199], [3.219, 7.632, 12.423], [10.18, 9.529, 19.483], [0.694, 2.712, 18.051]]}, "structure_after_r2SCAN": {"cell_angstrom": [10.5, 10.5, 29.0], "elements": "O Si O Si O O O Si Si Si Si O O O O O O O Si O O O O O O O O Si Si O O O Si Si Si Si O O O O O Si O Si Si O O Si O O O Si Si Si O O Si O O O O O O O O O O Si Si O O Si O O O Hf Hf O O O O Hf Hf O O Hf O O O Hf Hf O Hf O O O O O O Hf Hf Hf O Hf Hf O O O O O O O O O Hf Hf Hf O O O O Hf Hf O O O Hf O O Hf O Hf Hf O Hf O O O O Hf O O O O Sc Hg O O O Hg O O Sc O O O Sc Hg Sc O Hg O", "tags": "000111001000100001110011001000101100001100001110000111111100111110111110122111221122221221111121112222111211111111122221222222111121212122122222111111111111111111", "positions_angstrom": [[5.39, 8.342, 5.833], [2.246, 3.444, 5.917], [2.34, 6.485, 7.901], [3.67, 7.758, 10.876], [9.177, 5.132, 10.75], [0.243, 7.883, 11.876], [1.194, 2.421, 5.199], [0.856, 8.887, 6.415], [7.887, 4.38, 10.063], [4.861, 2.137, 6.531], [2.404, 6.354, 6.272], [0.125, 1.775, 7.524], [9.606, 9.637, 10.291], [1.341, 10.381, 5.978], [5.27, 7.155, 8.148], [6.27, 3.005, 6.543], [5.158, 4.375, 8.392], [3.234, 3.675, 9.907], [1.628, 1.434, 11.401], [6.26, 6.494, 12.96], [3.773, 2.955, 5.624], [7.704, 4.504, 8.427], [0.295, 0.986, 14.631], [4.27, 4.624, 12.064], [3.962, 6.274, 5.903], [1.108, 8.76, 8.013], [2.429, 8.301, 9.992], [6.443, 4.4, 7.396], [5.823, 9.786, 6.446], [7.312, 9.922, 5.858], [7.233, 0.327, 10.129], [1.628, 7.661, 5.677], [2.469, 4.39, 15.092], [6.875, 1.704, 10.854], [0.986, 2.712, 8.504], [5.941, 8.342, 9.004], [6.418, 5.698, 6.404], [5.719, 9.681, 8.075], [1.13, 10.408, 11.708], [9.233, 2.999, 13.952], [4.353, 1.982, 8.082], [0.433, 1.247, 6.021], [5.031, 0.62, 5.973], [8.786, 10.09, 6.41], [0.226, 2.449, 13.875], [5.067, 8.455, 10.392], [3.766, 6.238, 10.264], [1.553, 7.498, 8.914], [9.752, 8.802, 6.147], [9.444, 0.815, 5.558], [1.853, 4.984, 5.582], [3.147, 4.928, 10.897], [0.196, 5.161, 10.176], [5.888, 5.097, 12.252], [0.633, 2.377, 12.299], [3.112, 1.645, 12.016], [10.345, 9.416, 11.692], [5.45, 2.412, 10.388], [0.121, 3.906, 9.151], [8.699, 10.322, 8.026], [7.516, 8.325, 9.348], [6.587, 5.042, 10.778], [1.986, 5.931, 14.985], [0.343, 6.586, 9.451], [1.448, 1.793, 9.8], [2.088, 3.343, 7.516], [1.521, 5.099, 11.245], [8.27, 9.782, 9.459], [4.562, 3.101, 9.201], [8.002, 2.81, 10.472], [8.929, 4.531, 19.373], [5.295, 6.881, 6.546], [9.125, 6.117, 17.374], [7.829, 0.833, 23.626], [7.501, 9.583, 21.813], [5.174, 5.916, 19.393], [7.353, 0.82, 17.288], [5.468, 4.209, 17.872], [10.27, 0.838, 23.576], [4.972, 9.589, 21.617], [3.418, 9.449, 18.865], [9.984, 2.741, 19.395], [1.138, 4.333, 22.102], [2.578, 4.332, 23.628], [5.019, 7.838, 23.575], [8.974, 6.083, 23.202], [8.02, 0.667, 15.451], [7.829, 4.333, 23.631], [2.251, 2.583, 21.814], [2.262, 4.136, 18.494], [9.604, 9.893, 14.754], [6.042, 0.868, 19.942], [7.944, 7.936, 17.548], [6.468, 9.453, 17.776], [2.579, 0.832, 23.628], [6.416, 4.289, 20.007], [3.867, 3.887, 14.408], [0.344, 0.851, 19.89], [7.501, 2.584, 21.815], [3.723, 6.082, 23.203], [3.724, 9.582, 23.202], [6.388, 4.334, 22.103], [8.918, 7.853, 19.357], [10.191, 6.094, 19.354], [2.24, 7.872, 18.411], [2.251, 9.583, 21.814], [7.096, 3.695, 15.964], [3.221, 2.236, 18.796], [6.692, 6.38, 17.958], [3.03, 4.046, 16.615], [6.617, 1.456, 12.42], [8.265, 2.347, 18.272], [8.8, 8.251, 15.785], [3.778, 4.405, 19.821], [5.07, 2.736, 19.405], [1.138, 0.833, 22.103], [8.975, 2.584, 23.204], [10.27, 4.338, 23.572], [10.224, 2.59, 21.618], [1.042, 7.718, 19.99], [7.829, 7.833, 23.628], [1.139, 7.833, 22.1], [8.974, 9.583, 23.202], [2.578, 7.832, 23.626], [10.223, 9.592, 21.616], [10.222, 6.092, 21.617], [5.251, 9.562, 19.444], [8.987, 10.003, 17.791], [3.747, 6.618, 18.27], [7.573, 4.521, 17.802], [2.251, 6.082, 21.814], [5.086, 3.278, 16.022], [6.388, 7.833, 22.102], [5.413, 1.84, 14.726], [6.388, 0.832, 22.102], [5.548, 1.734, 17.473], [7.501, 6.082, 21.816], [10.27, 7.838, 23.573], [0.957, 8.39, 17.086], [3.724, 2.582, 23.204], [4.973, 2.589, 21.62], [5.019, 4.337, 23.575], [5.02, 0.835, 23.574], [4.972, 6.092, 21.618], [4.67, 2.464, 12.896], [8.219, 6.396, 13.476], [0.858, 4.371, 20.036], [6.35, 3.865, 13.172], [0.781, 8.585, 14.501], [2.936, 0.932, 17.168], [5.956, 7.807, 20.012], [10.08, 6.239, 14.128], [1.413, 7.114, 13.199], [1.278, 3.41, 14.661], [1.174, 5.92, 17.976], [9.252, 9.796, 12.881], [0.185, 6.854, 15.983], [2.304, 9.904, 15.266], [7.428, 2.362, 14.131], [3.21, 7.664, 12.41], [9.765, 9.693, 19.618], [0.711, 2.921, 17.958]]}, "run_times": ["melt and quench of 2 cells with the learned potential PET-MAD, 64 runs (162 atoms): 2,800 to 8,957 s each on 4 vCPUs (AMD EPYC, Intel Xeon).", "r²SCAN relaxation, 122 runs (162 atoms): 133 to 1,452 s each on 16 vCPUs (AMD EPYC, Intel Xeon).", "HSE06 single point, 2 runs (162 atoms): 422 to 810 s each on 16 vCPUs (AMD EPYC, Intel Xeon)."]}